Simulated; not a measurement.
{"material": "amorphous SiO₂/largely crystalline HfO₂ with an oxide layer of 75% Y and 25% Ta", "family": "dipole layers between amorphous silica and largely crystalline hafnia", "design": {"dopant": "Y", "codopant": "Ta", "share": 25}, "added_cations_1e14_per_cm2": {"Ta": 1.81, "Y": 5.44}, "method": "Learned potentials made this structure. NEP89 quenched the two films, and PET-MAD relaxed them, and then, with every mass set to 25 u, melted the middle of the stack at 5000 K, held it at 3200 K for 4.5 ps, cooled it to 1400 K in 9 ps and then to 100 K, and relaxed it. r²SCAN at 500 eV (PAW, Γ point, dipole correction) then relaxed it for up to 12 steps, towards 0.12 eV/Å. Atoms tagged 0 stayed where the potentials put them, and those tagged 2 moved as one body. The undoped stacks' and crystalline oxides' values were calculated beforehand in the DFT code, with the same PAW files. A threshold shift is the vacuum step of a blank, which is the same stack with a layer of HfO₂, less this stack's.", "check_against_measurements": "This method missed its check: for six elements, differences between mean shifts were 0.32 V off, where 0.25 was allowed and predicting no change gives 0.44. That supports a large change's direction, and not its size. The other quantities are unchecked. Measured with Y alone, in other stacks: −0.14 V for 0.1 nm of its oxide, and −0.22 V for 0.7 nm (Zheng et al., IEEE Transactions on Electron Devices, 2022).", "limits": "There is no silicon channel, gate metal or fixed charge, and the layer was put at the interface by hand. The potentials have no explicit long-range electrostatics. PET-MAD's energies favour large dipoles more than r²SCAN's do, so it probably exaggerates differences between layers. The slab's free faces can set its gap. The melt's height is fixed by an assumed volume for each oxide, which the added thickness mostly repeats.", "note": "This is one small glass. Its step scatters from glass to glass by 0.6 to 1.2 V, depending on the layer, so only the mean of many is a prediction. A state's shares are as the DFT code divides it among the atoms, and another division would give other shares.", "zero_of_the_shifts": "The blank only adds HfO₂ to HfO₂, which should shift nothing, yet its vacuum step lies 0.26 ± 0.05 V from that of the stack with no layer, for an unknown cause. So the zero of these shifts is unsure by about that much, and those from the blank were mostly more negative than the measured ones. This layer's mean shift is negative from the blank and positive from the stack with no layer, so the calculation doesn't show which way it moves a threshold.", "threshold_shift_of_all_cells_V": {"mean": -0.205, "standard_error": 0.072, "cells": 128, "mean_from_the_stack_with_no_layer": 0.06}, "r2SCAN": {"vacuum_step_hafnia_less_silica_eV": -1.163, "slab_gap_eV": 4.208, "highest_filled_state_shares": {"O": 0.95, "Si": 0.0, "Hf": 0.03, "Y": 0.02, "Ta": 0.0}, "lowest_empty_state_shares": {"O": 0.4, "Si": 0.0, "Hf": 0.59, "Y": 0.01, "Ta": 0.0}, "threshold_shift_V": -0.459, "largest_force_left_eV_per_angstrom": 0.07, "dopants": {"Ta": {"effective_coordination_number": 4.01, "oxygen_bond_angstrom": 1.86, "share_of_its_oxygens_on_Si": 0.25, "share_of_its_oxygens_on_Hf": 0.5}, "Y": {"effective_coordination_number": 5.47, "oxygen_bond_angstrom": 2.284, "share_of_its_oxygens_on_Si": 0.38, "share_of_its_oxygens_on_Hf": 0.62}}, "Si_O_Si_bridges": 43, "oxygens_on_one_Si": 10, "O_O_bonds": 0}, "structure_from_the_learned_potentials": {"cell_angstrom": [10.5, 10.5, 29.0], "elements": "O Si O Si O O O Si Si Si Si O O O O O O O Si O O O O O O O O Si Si O O O Si Si Si Si O O O O O Si O Si Si O O Si O O O Si Si Si O O Si O O O O O O O O O O Si Si O O Si O O O O Hf O Hf O Hf O O O O O O O Hf O O O O Hf O Hf Hf Hf Hf Hf O O O O O O O O Hf Hf O O O O O O O O Hf Hf O O Hf O Hf O O Hf O Hf O Hf O O Hf O Hf O Hf Hf O Hf O O Y Y Y O O O O Y Y O O O O O O Ta O Y O Ta O O", "tags": "1110001101110111100011001101110100101100111100011110000000010000010000011221121111111212211212212211222212111121112221121222222221121121221211221111111111111111111111", "positions_angstrom": [[8.538, 1.407, 17.853], [4.443, 0.644, 13.226], [6.032, 2.382, 9.633], [8.991, 2.382, 6.242], [5.299, 9.043, 7.141], [9.316, 6.219, 5.156], [0.912, 1.679, 14.827], [9.069, 3.622, 10.652], [4.609, 7.704, 7.724], [1.654, 4.228, 11.328], [5.006, 2.324, 10.906], [1.947, 10.465, 10.272], [9.418, 9.768, 7.503], [3.019, 0.007, 12.759], [6.869, 5.804, 9.724], [2.132, 5.803, 11.489], [4.317, 5.223, 9.339], [3.86, 3.095, 8.029], [1.38, 1.75, 6.601], [6.755, 5.609, 5.148], [1.792, 3.665, 12.848], [4.883, 7.687, 9.313], [10.026, 8.776, 5.155], [5.055, 3.831, 5.89], [5.078, 3.671, 11.721], [8.525, 2.222, 9.986], [8.08, 2.36, 7.596], [3.273, 6.805, 12.029], [8.898, 6.934, 13.528], [9.695, 7.243, 12.121], [10.437, 7.407, 7.354], [8.678, 1.269, 14.487], [5.292, 5.45, 5.822], [2.692, 6.386, 6.173], [2.742, 0.995, 9.323], [8.342, 5.941, 8.782], [2.968, 8.274, 11.454], [9.226, 4.948, 9.684], [0.071, 2.704, 6.514], [8.96, 0.892, 5.537], [2.058, 4.064, 9.726], [2.156, 9.666, 11.665], [6.503, 4.237, 15.008], [9.819, 8.756, 11.484], [9.948, 10.167, 6.005], [8.339, 5.241, 7.341], [8.464, 3.611, 5.323], [7.332, 1.744, 8.905], [8.537, 9.617, 11.882], [0.667, 9.381, 12.187], [5.374, 1.065, 11.946], [4.161, 2.634, 6.507], [5.199, 0.071, 7.656], [8.218, 5.172, 5.722], [0.951, 0.298, 6.003], [2.693, 2.35, 5.835], [10.4, 7.28, 5.723], [2.547, 5.174, 7.266], [3.906, 0.121, 8.634], [10.159, 8.642, 9.851], [8.208, 7.57, 8.622], [5.4, 6.366, 7.189], [3.919, 6.022, 5.139], [6.625, 0.3, 8.364], [1.715, 1.569, 8.164], [3.491, 1.989, 10.378], [4.995, 1.237, 6.53], [9.597, 8.398, 8.353], [3.162, 4.442, 8.594], [3.12, 7.67, 7.067], [1.366, 6.71, 5.321], [5.338, 6.269, 9.985], [1.315, 5.919, 15.927], [1.893, 9.729, 23.857], [1.894, 6.231, 23.861], [0.214, 6.117, 20.296], [6.734, 7.959, 19.584], [1.891, 2.729, 23.858], [6.993, 2.641, 18.483], [8.278, 8.823, 18.676], [4.51, 0.88, 19.675], [1.525, 8.086, 18.933], [3.278, 2.551, 19.47], [5.374, 6.254, 20.186], [3.118, 0.569, 16.354], [4.298, 4.481, 21.848], [8.362, 2.821, 19.956], [9.547, 4.487, 21.846], [3.044, 7.98, 23.433], [5.722, 2.667, 20.204], [3.438, 9.929, 18.896], [9.551, 7.979, 21.848], [2.831, 5.178, 19.059], [3.04, 0.98, 23.43], [6.819, 0.982, 22.044], [9.769, 5.41, 16.425], [0.458, 9.729, 22.328], [5.708, 6.231, 22.332], [4.479, 4.375, 19.712], [10.074, 7.854, 19.494], [9.544, 0.986, 21.845], [1.573, 4.481, 22.043], [9.584, 9.733, 23.796], [9.582, 2.734, 23.797], [8.188, 6.459, 19.781], [9.586, 6.231, 23.803], [4.452, 5.967, 16.188], [7.97, 4.368, 17.788], [6.37, 5.266, 16.569], [9.22, 4.734, 19.731], [6.823, 4.482, 22.042], [0.031, 4.552, 18.181], [9.823, 3.475, 15.796], [5.766, 9.681, 20.273], [4.294, 0.981, 21.847], [7.145, 6.231, 23.86], [4.335, 9.732, 23.805], [2.993, 8.41, 16.319], [9.694, 1.438, 16.134], [8.29, 0.982, 23.429], [0.444, 2.846, 20.19], [4.335, 6.228, 23.801], [8.294, 7.98, 23.432], [1.578, 7.98, 22.042], [3.04, 4.479, 23.432], [7.142, 2.733, 23.859], [6.825, 7.98, 22.043], [5.704, 2.732, 22.331], [7.144, 9.73, 23.858], [9.805, 1.286, 19.554], [10.143, 9.94, 16.538], [5.706, 9.73, 22.332], [8.326, 3.851, 12.087], [0.007, 9.91, 20.016], [0.455, 2.731, 22.328], [4.015, 2.0, 14.078], [8.292, 4.482, 23.431], [1.569, 0.98, 22.041], [1.7, 3.454, 18.524], [0.457, 6.232, 22.332], [9.999, 7.194, 17.561], [8.688, 8.492, 16.56], [4.3, 7.986, 21.85], [4.332, 2.73, 23.8], [1.6, 9.84, 17.624], [3.505, 7.701, 19.537], [7.597, 10.014, 13.787], [5.664, 1.059, 18.037], [9.618, 5.618, 14.253], [0.72, 1.526, 17.994], [3.255, 6.828, 13.668], [10.152, 3.445, 13.576], [5.062, 9.766, 16.652], [2.54, 3.366, 16.645], [5.408, 7.984, 18.132], [4.839, 6.404, 11.571], [7.92, 6.528, 16.302], [9.026, 8.273, 14.502], [5.313, 10.208, 14.208], [2.642, 2.034, 15.369], [7.104, 9.532, 16.029], [6.465, 4.775, 12.913], [5.489, 4.05, 18.009], [2.916, 6.73, 15.535], [7.342, 6.702, 13.237], [0.112, 3.528, 11.188]]}, "structure_after_r2SCAN": {"cell_angstrom": [10.5, 10.5, 29.0], "elements": "O Si O Si O O O Si Si Si Si O O O O O O O Si O O O O O O O O Si Si O O O Si Si Si Si O O O O O Si O Si Si O O Si O O O Si Si Si O O Si O O O O O O O O O O Si Si O O Si O O O O Hf O Hf O Hf O O O O O O O Hf O O O O Hf O Hf Hf Hf Hf Hf O O O O O O O O Hf Hf O O O O O O O O Hf Hf O O Hf O Hf O O Hf O Hf O Hf O O Hf O Hf O Hf Hf O Hf O O Y Y Y O O O O Y Y O O O O O O Ta O Y O Ta O O", "tags": "1110001101110111100011001101110100101100111100011110000000010000010000011221121111111212211212212211222212111121112221121222222221121121221211221111111111111111111111", "positions_angstrom": [[8.684, 1.496, 17.598], [4.564, 0.583, 12.972], [6.063, 2.458, 9.52], [8.991, 2.382, 6.242], [5.299, 9.043, 7.141], [9.316, 6.219, 5.156], [0.914, 1.617, 14.529], [9.116, 3.605, 10.571], [4.609, 7.704, 7.724], [1.722, 4.12, 11.343], [5.047, 2.326, 10.792], [1.898, 10.49, 10.222], [9.418, 9.768, 7.503], [3.163, -0.142, 12.573], [6.882, 5.776, 9.71], [2.168, 5.68, 11.58], [4.304, 5.262, 9.304], [3.86, 3.095, 8.029], [1.38, 1.75, 6.601], [6.755, 5.609, 5.148], [1.901, 3.439, 12.825], [4.942, 7.705, 9.298], [10.026, 8.776, 5.155], [5.055, 3.831, 5.89], [5.081, 3.674, 11.6], [8.576, 2.178, 9.953], [8.08, 2.36, 7.596], [3.268, 6.809, 11.9], [8.906, 6.956, 13.318], [9.689, 7.231, 11.902], [10.437, 7.407, 7.354], [8.778, 1.459, 14.166], [5.292, 5.45, 5.822], [2.692, 6.386, 6.173], [2.74, 0.998, 9.304], [8.342, 5.941, 8.782], [2.876, 8.174, 11.146], [9.269, 4.941, 9.635], [0.071, 2.704, 6.514], [8.96, 0.892, 5.537], [2.084, 4.034, 9.731], [2.181, 9.594, 11.532], [6.676, 4.271, 14.8], [9.896, 8.763, 11.373], [9.948, 10.167, 6.005], [8.339, 5.241, 7.341], [8.464, 3.611, 5.323], [7.353, 1.728, 8.884], [8.632, 9.686, 11.653], [0.728, 9.326, 12.158], [5.502, 0.993, 11.687], [4.161, 2.634, 6.507], [5.199, 0.071, 7.656], [8.218, 5.172, 5.722], [0.951, 0.298, 6.003], [2.693, 2.35, 5.835], [10.4, 7.28, 5.723], [2.547, 5.174, 7.266], [3.906, 0.121, 8.634], [10.287, 8.639, 9.772], [8.208, 7.57, 8.622], [5.4, 6.366, 7.189], [3.919, 6.022, 5.139], [6.625, 0.3, 8.364], [1.715, 1.569, 8.164], [3.506, 1.98, 10.353], [4.995, 1.237, 6.53], [9.597, 8.398, 8.353], [3.162, 4.442, 8.594], [3.12, 7.67, 7.067], [1.366, 6.71, 5.321], [5.359, 6.273, 9.945], [1.387, 6.042, 15.639], [2.13, 9.901, 23.467], [2.131, 6.403, 23.472], [0.438, 6.29, 19.911], [6.935, 8.112, 19.227], [2.129, 2.9, 23.468], [7.203, 2.818, 18.156], [8.482, 8.988, 18.366], [4.714, 1.066, 19.291], [1.727, 8.268, 18.526], [3.464, 2.709, 19.059], [5.549, 6.414, 19.783], [3.208, 0.76, 15.84], [4.535, 4.653, 21.458], [8.573, 3.0, 19.625], [9.785, 4.658, 21.457], [3.281, 8.151, 23.043], [5.92, 2.836, 19.834], [3.68, 10.126, 18.436], [9.789, 8.15, 21.458], [3.015, 5.31, 18.587], [3.278, 1.151, 23.04], [7.056, 1.153, 21.654], [9.861, 5.497, 16.145], [0.695, 9.901, 21.938], [5.946, 6.402, 21.942], [4.629, 4.538, 19.336], [10.301, 8.026, 19.132], [9.782, 1.157, 21.455], [1.81, 4.653, 21.653], [9.822, 9.905, 23.406], [9.82, 2.905, 23.408], [8.366, 6.616, 19.475], [9.823, 6.402, 23.414], [4.568, 6.03, 15.852], [8.163, 4.561, 17.476], [6.482, 5.423, 16.264], [9.423, 4.916, 19.388], [7.06, 4.654, 21.652], [0.227, 4.674, 17.854], [9.939, 3.506, 15.612], [5.96, 9.853, 19.88], [4.532, 1.152, 21.458], [7.382, 6.402, 23.471], [4.572, 9.904, 23.416], [3.183, 8.522, 16.108], [9.791, 1.456, 15.882], [8.527, 1.153, 23.04], [0.689, 2.98, 19.81], [4.572, 6.4, 23.411], [8.532, 8.152, 23.042], [1.815, 8.152, 21.652], [3.278, 4.65, 23.042], [7.379, 2.904, 23.469], [7.062, 8.151, 21.654], [5.942, 2.904, 21.942], [7.381, 9.901, 23.468], [10.007, 1.446, 19.232], [10.306, 9.989, 16.218], [5.943, 9.901, 21.943], [8.312, 3.837, 11.959], [0.245, 10.08, 19.664], [0.692, 2.903, 21.939], [4.185, 1.999, 13.678], [8.53, 4.653, 23.041], [1.806, 1.152, 21.651], [1.888, 3.578, 18.063], [0.694, 6.404, 21.942], [10.108, 7.273, 17.258], [8.8, 8.602, 16.267], [4.537, 8.158, 21.461], [4.569, 2.902, 23.41], [1.802, 10.048, 17.214], [3.728, 7.911, 19.084], [7.701, 10.158, 13.522], [5.853, 1.268, 17.665], [9.624, 5.637, 14.025], [0.85, 1.654, 17.606], [3.282, 7.071, 13.495], [10.023, 3.339, 13.451], [5.216, 9.989, 16.32], [2.607, 3.476, 16.14], [5.647, 8.148, 17.729], [4.844, 6.403, 11.517], [8.006, 6.687, 16.004], [9.085, 8.343, 14.209], [5.448, 10.182, 13.964], [2.654, 2.2, 14.796], [7.331, 9.821, 15.764], [6.485, 4.81, 12.739], [5.68, 4.203, 17.684], [3.004, 6.848, 15.337], [7.346, 6.74, 13.036], [0.148, 3.528, 11.174]]}, "run_times": ["melt and quench of 2 cells with the learned potential PET-MAD, 64 runs (166 atoms): 3,038 to 5,411 s each on 4 vCPUs (AMD EPYC).", "r²SCAN relaxation, 128 runs (166 atoms): 117 to 782 s each on 16 vCPUs (AMD EPYC, Intel Xeon).", "HSE06 single point, 4 runs (166 atoms): 373 to 841 s each on 16 vCPUs (AMD EPYC, Intel Xeon)."]}